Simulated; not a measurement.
{"formula": "Ti2Nb3Zn2", "space_group": "C2/m", "property": "magnetic moments under pressure", "method": {"name": "r²SCAN, from cells of slightly less and more volume with the shape and atoms relaxed, at 0 K", "program": "dft", "known_error": "In our tests of r²SCAN on three strongly magnetic metals, the net moment's fall with pressure was within 12% of the measured one in two of them, but three times too small in YFe₂, and in 29 crystals whose d ln m/d ln V was 1 or more, another meta-GGA found no magnetic order in half, and typically differed by a factor of two in the rest."}, "notes": ["The remaining notes are on the crystal's structure and ground state.", "r²SCAN can give a metal moments that are too large, or that the real one lacks, and can choose the wrong order."], "caution": "The crystal's structure or ground state is in some doubt; see the notes after the results.", "values": {"log_moment_slope_with_log_volume": 2.38, "hydrostatic_bulk_modulus_GPa": 131}, "structure": {"cell": {"a": 18.488, "b": 4.462, "c": 2.828, "beta": 89.37}, "sites": [["Ti", "4i", 0.1539, 0, 0.5559], ["Nb", "2a", 0, 0, 0], ["Nb", "4i", 0.4257, 0, 0.7], ["Zn", "4i", 0.2871, 0, 0.0259]], "relaxed_in": "r²SCAN", "starting_structure": "a calculated one from the Alexandria database"}, "ground_state": {"method": "r²SCAN", "program": "dft", "energy_above_hull_meV_per_atom": 70, "magnetic_order": "ferromagnetic", "kind_of_order_is_decided_in_this_method": false}, "notes_on_the_results": {"notes": ["With 2% less and more volume (steps of 0.02 in ln V), and the shape and atoms relaxed, in the same magnetic order, the pressure changes by +2.72 and −2.51 GPa, which is a bulk modulus of 131 GPa. Each 1% of volume changes a by 0.31%, b by 0.33% and c by 0.36%, and the angles too.", "The integral of the spin density's size, which is 0.35 μB per atom, changes by −4.85% when squeezed and by +4.65% when stretched, so d ln m/d ln V is 2.38. The net moment changes by −0.083 and +0.076 μB per formula unit.", "The remaining notes are on the crystal's structure and ground state.", "The magnetic order is undecided, since the lowest states are too close to rank with confidence."]}, "run_times": {"this_property": ["r²SCAN relaxation in a fixed cell, 9 runs (7 atoms, 768 k-points, spin-polarised): from 19 s (2 steps) to 76 s (4 steps) on 16 vCPUs (Intel Xeon), summing to 7.1 min."]}}